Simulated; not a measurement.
{"formula": "Sr2PdCuSb2", "space_group": "P-6m2", "property": "Mössbauer parameters", "of": {"nucleus": "121Sb"}, "method": {"name": "r²SCAN+rVV10", "program": "dft", "known_error": "In our tests its isomer shifts missed 16 measured ones by 0.5 mm/s on average, and its quadrupole couplings missed 83 measured ones of various elements, three of them Sb's, by 10% in the median."}, "notes": ["The parameters are for atoms at rest. Velocities are for the γ ray of 37.13 keV. The coupling is eQVzz, for the ground level's tabulated quadrupole moment Q of −543 mb (Stone, IAEA, INDC(NDS)-0833, 2021). A site's number counts its element's sites in the structure's order.", "The isomer shift is against InSb, from the density at the nucleus by a straight line that is fitted to the measured shifts of 16 sites. In our tests that line put InSb itself at +0.47 mm/s, and not at zero. How well it ranks similar crystals hasn't been tested.", "Spin–orbit coupling is left out, which can move the gradients at and beside Sb. In our tests it moved some heavy elements' by next to nothing, and Bi's in Bi₂Se₃ by over half."], "caution": "Some of these results are doubtful; see the notes after them.", "structure": {"cell": {"a": 4.495, "c": 9.052}, "sites": [["Sr", "2g", 0, 0, 0.2487], ["Pd", "1c", "1/3", "2/3", 0], ["Cu", "1f", "2/3", "1/3", 0.5], ["Sb", "1d", "1/3", "2/3", 0.5], ["Sb", "1e", "2/3", "1/3", 0]], "relaxed_in": "r²SCAN+rVV10", "starting_structure": "a calculated one from the Open Quantum Materials Database"}, "values": {"sites": {"Sb1": {"isomer_shift_mm_per_s": 1.81, "quadrupole_coupling_mm_per_s": 5.42, "Vzz_1e21_V_per_m2": -12.4, "asymmetry": 0, "Vzz_axis": "along c"}, "Sb2": {"isomer_shift_mm_per_s": 1.76, "quadrupole_coupling_mm_per_s": 5.64, "Vzz_1e21_V_per_m2": -12.9, "asymmetry": 0, "Vzz_axis": "along c"}}, "mean_isomer_shift_mm_per_s": 1.79}, "ground_state": {"method": "r²SCAN+rVV10", "program": "dft", "energy_above_hull_meV_per_atom": 0, "magnetic_order": "none"}, "notes_on_the_results": {"notes": ["At Sb2, a coarser mesh of k-points changes the quadrupole coupling by 0.35 mm/s.", "By Löwdin's projections, Sb1's valence shell holds 1.50 s and 4.08 p electrons, of which the p orbital along the axis of Vzz holds 1.45 electrons, and the two across it 1.32 each on average; Sb2's valence shell holds 1.45 s and 3.78 p electrons, of which the p orbital along the axis of Vzz holds 1.42 electrons, and the two across it 1.18 each on average. These counts move charge from anions to cations, so they compare only between sites with like neighbours, and to about 0.03 electron. In our tests such counts followed large changes of a gradient, but not always those of about 10%. In a few test crystals an s electron was worth about −19 mm/s of shift, and a p electron +1."]}, "run_times": {"this_property": ["r²SCAN+rVV10 single point with electric field gradients (6 atoms, 2,916 k-points): 15 s on 16 vCPUs (AMD EPYC).", "r²SCAN+rVV10 single point with electric field gradients (6 atoms, 1,372 k-points): 30 s on 4 vCPUs (AMD EPYC).", "r²SCAN+rVV10 single point (6 atoms, 726 k-points): 26 s on 4 vCPUs (AMD EPYC).", "Together these used 7.7 vCPU-minutes."]}}